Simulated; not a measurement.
{"formula": "Cs2IF7", "space_group": "C2/c", "property": "electric field gradients and quadrupole couplings", "method": {"name": "r²SCAN", "program": "dft", "known_error": "In our tests on 74 crystals, 83 quadrupole couplings of various elements lay typically 10% from the measured ones, and within 25% four times in five, though small ones can be far off."}, "notes": ["The gradients are for atoms at rest. Vzz is the tensor's principal value of largest size. A coupling is the size of eQVzz/h, for the isotope's tabulated quadrupole moment Q (Stone, IAEA, INDC(NDS)-0833, 2021). A site's number counts its element's sites in the structure's order.", "Spin–orbit coupling is left out, which can move the gradients at and beside I. In our tests it moved some heavy elements' by next to nothing, and Bi's in Bi₂Se₃ by over half.", "The remaining notes are on the crystal's structure and ground state.", "The gap of a halide in r²SCAN is typically 25 to 35% too narrow, by our tests.", "With spin–orbit coupling a gap in r²SCAN is usually too narrow, so it needn't be nearer the real one than the gap without."], "caution": "The crystal's structure or ground state is in some doubt; see the notes after the results.", "structure": {"cell": {"a": 15.366, "b": 6.996, "c": 9.557, "beta": 131.59}, "sites": [["Cs", "8f", 0.1709, 0.0275, 0.2431], ["I", "4e", 0, 0.5428, 0.25], ["F", "4e", 0, 0.8298, 0.25], ["F", "8f", 0.0742, 0.3806, 1.0115], ["F", "8f", 0.1051, 0.2963, 0.4157], ["F", "8f", 0.154, 0.3948, 0.8229]], "relaxed_in": "r²SCAN", "starting_structure": "a calculated one from the Alexandria database"}, "values": {"sites": {"Cs": {"Vzz_1e21_V_per_m2": 2.34, "asymmetry": 0.77, "isotope": "133Cs", "quadrupole_coupling_size_MHz": 0.194, "highest_NQR_line_MHz": 0.039}, "I": {"Vzz_1e21_V_per_m2": -7.7, "asymmetry": 0.6, "Vzz_axis": "along b (towards a neighbouring F)", "isotope": "127I", "quadrupole_coupling_size_MHz": 128, "highest_NQR_line_MHz": 36.2}, "F1": {"Vzz_1e21_V_per_m2": 17.1, "asymmetry": 0.07}, "F2": {"Vzz_1e21_V_per_m2": 15.4, "asymmetry": 0.24}, "F3": {"Vzz_1e21_V_per_m2": 9.97, "asymmetry": 0.3}, "F4": {"Vzz_1e21_V_per_m2": 15.1, "asymmetry": 0.12}}}, "ground_state": {"method": "r²SCAN", "program": "dft", "energy_above_hull_meV_per_atom": 0, "magnetic_order": "none"}, "notes_on_the_results": {"notes": ["By Löwdin's projections, I's p orbital along the axis of Vzz holds 0.79 electrons, and the two across it 0.75 each on average. These counts move charge from anions to cations, so they compare only between sites with like neighbours, and to about 0.03 electron. In our tests an imbalance of under 0.2 electron followed the gradient poorly.", "The remaining notes are on the crystal's structure and ground state.", "The crystal's relaxation moved far from the starting structure."]}, "run_times": {"this_property": ["r²SCAN single point with electric field gradients (20 atoms, 108 k-points): 13 s on 16 vCPUs (Intel Xeon).", "r²SCAN single point (20 atoms, 108 k-points): 22 s on 16 vCPUs (Intel Xeon).", "Together these used 9.3 vCPU-minutes."]}}